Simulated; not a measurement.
{"formula": "InAs", "space_group": "F-43m", "property": "a calculation that gave no result", "of": {"calculation": "a search for hops corrected by DFT", "settings": {"ion": "As", "by": "vacancy", "directions": 1}}, "method": {"name": "a search for hops corrected by DFT, for the crystal as relaxed in r²SCAN+rVV10", "program": "UPET 0.3.1, and the DFT code"}, "caution": "The crystal's structure or ground state is in some doubt; see the notes after the results.", "structure": {"cell": {"a": 6.083}, "sites": [["In", "4a", 0, 0, 0], ["As", "4c", 0.25, 0.25, 0.25]], "relaxed_in": "r²SCAN+rVV10", "starting_structure": "a measured one from the Crystallography Open Database"}, "ground_state": {"method": "r²SCAN+rVV10", "program": "dft", "energy_above_hull_meV_per_atom": 0, "magnetic_order": "none"}, "notes_on_the_results": {"notes": ["No barrier is given for As by vacancies, since DFT didn't settle the saddle in 10 steps from the learned potential's structure. The search ran in the learned potential PET-MAD, in a supercell of 54 atoms that repeats every 12.9 Å, with the crystal's lattice held. The vacancy is made by removing As³⁻, against a uniform background charge. The crystal's gap is too narrow to tell whether the vacancy keeps that charge, or passes some of it to the bands. Energies are counted from the vacancy's lowest form, and the potential's values, in the same supercell, are in brackets. Those come from structures that the potential relaxed and DFT didn't. The hop calculated in r²SCAN+rVV10 is one of 4.30 Å along ⟨110⟩, with its saddle at 0.55 eV (1.95). DFT's steps broke off before they had settled the saddle at 0.55 eV, so that energy is only the last step's, and is no result. The potential's own energies, on structures that it relaxed and DFT didn't, give 1.95 eV in this supercell. Taken as they stand, DFT's give a path in all three directions at 0.55 eV. That figure comes from a run that broke down, so it is no result. In the supercell the potential has 1.95 eV for the saddle that limits its own easiest path, and on the same structures, with no atom moved, a second potential, PET-OMat, has 1.36 eV.", "The remaining notes are on the crystal's structure and ground state.", "In r²SCAN+rVV10, a gap as narrow as this crystal's is often half the real one, or less."]}, "run_times": {"this_calculation": ["The learned potential PET-MAD, relaxations and nudged elastic bands for a vacancy's hops (53 atoms, at least 1 path, minima and saddles relaxed again with 323 atoms): 57 s on 16 vCPUs (Intel Xeon).", "The learned potential PET-MAD, finite-difference Hessian to precondition DFT's steps, 2 runs (53 atoms): 47 s each on 4 vCPUs (AMD EPYC).", "r²SCAN+rVV10 single point, 2 runs (53 atoms, 4 k-points, charged cell): 2.0 to 6.2 min each on 4 vCPUs.", "r²SCAN+rVV10 single point, 11 runs (53 atoms, 4 k-points, charged cell): 33 s to 1.8 min each on 16 vCPUs, summing to 14 min.", "Together these used 4.6 vCPU-hours."]}}